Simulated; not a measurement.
{"formula": "ErZnTl", "space_group": "P6_3/mmc", "property": "plasma frequency and Fermi velocity", "method": {"name": "r²SCAN", "program": "Our DFT code and BoltzTraP2 26.3.1", "known_error": "In our tests on 28 metals, its plasma frequencies missed the measured ones by 13% in the median and were mostly too high, most of all in the magnets Fe and FeSn, at 1.7 and 2.6 times the measured."}, "notes": ["BoltzTraP2 interpolated the bands from 120 irreducible k-points. The sums over the Fermi surface are at 300 K, without spin–orbit coupling. The plasma frequency is Drude's, unscreened. All electrons are taken to have one mean free path λ, which isn't calculated. Correlations that make electrons heavier are left out.", "The remaining notes are on the crystal's structure and ground state.", "A real form can lie above another if it is made at high pressure or temperature. DFT can also misrank two forms, as r²SCAN puts rutile above anatase, and hcp Co above bcc.", "Er is calculated as trivalent, with its 4f electrons held in the core, so their moment and levels are left out. Its PAW file is pslibrary's, regenerated with an added f projector that was set by agreement with VASP.", "The ground state's values with spin–orbit coupling are our DFT code's without it, plus the changes that VASP finds in r²SCAN, since our DFT code can't add it with our PAW files that hold 4f electrons in the core."], "caution": "The crystal's structure or ground state is in some doubt; see the notes after the results.", "values": {"plasma_frequency_eV": 3.83, "rms_fermi_velocity_1e5_m_per_s": 5.03, "resistivity_times_mean_free_path_1e-16_ohm_m2": 19.9, "lowest_plasma_frequency_eV": 2.69, "highest_plasma_frequency_eV": 4.29, "resistivity_times_mean_free_path_along_best_axis_1e-16_ohm_m2": 16.8, "resistivity_times_mean_free_path_along_worst_axis_1e-16_ohm_m2": 31.4}, "structure": {"cell": {"a": 4.612, "c": 7.232}, "sites": [["Er", "2a", 0, 0, 0], ["Zn", "2c", "1/3", "2/3", 0.25], ["Tl", "2d", "1/3", "2/3", 0.75]], "relaxed_in": "r²SCAN", "starting_structure": "a calculated one from the Materials Project"}, "ground_state": {"method": "r²SCAN", "program": "our DFT code", "energy_above_hull_meV_per_atom": 60, "magnetic_order_without_4f_moments": "none"}, "notes_on_the_results": {"notes": ["The plasma frequency is 4.29 eV in the ab plane and 2.69 along c, with a root mean square of 3.83. On their own k-mesh, these sums have 0.49 states per eV and atom at the Fermi level.", "The resistivity times λ is 16.8 × 10⁻¹⁶ Ω m² in the ab plane and 31.4 along c, with a harmonic mean of 19.9.", "The remaining notes are on the crystal's structure and ground state.", "The crystal lies 60 meV per atom above another structure of this formula, one built by analogy with a form of ErZnGa, in space group P6_3mc."]}, "run_times": {"this_property": ["Our DFT code, r²SCAN single point with band energies, 2 runs (6 atoms, 486 k-points): 11 s (bands at 56 k-points) and 19 s (bands at 120 k-points) on 4 vCPUs (AMD EPYC).", "Our DFT code, r²SCAN single point with band energies (6 atoms, 486 k-points, bands at 320 k-points): 10 s on 16 vCPUs (AMD EPYC).", "BoltzTraP2, band interpolation and Boltzmann transport, 2 runs (6 atoms, 5 bands): 10 s (56 irreducible k-points) and 12 s (120 irreducible k-points) on 4 vCPUs (AMD EPYC).", "Together these used 6.1 vCPU-minutes."]}}